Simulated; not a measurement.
{"formula": "FeSi4As4", "space_group": "P1", "property": "relaxed structure and formation energy", "method": {"name": "r²SCAN", "program": "dft", "known_error": "On compounds other than oxides and halides in our tests, it missed measured formation enthalpies by 0.06 eV per atom and volumes by 1.6% on average. Its competing phases and elements may have used any of our builds. Put on one zero, their energies agreed within 0.13 meV per atom in nine of ten, but about one magnetic run in fifty ended in another state."}, "notes": ["A learned potential took the relaxation's first steps, and DFT finished it. No distortion of lower symmetry was looked for, except any that an order of spins or orbitals brings, so the crystal may be unstable against one.", "The hull is built from a list of measured and predicted phases of these elements, in the same method. Most of those were relaxed by a learned potential and then loosely by DFT, which in a few left the potential's cell as it was.", "In our tests the cohesive energies of 22 transition metals missed by 0.4 eV per atom on average, and a compound carries its elements' errors in proportion.", "A label such as Si1 counts that element's sites, in the structure's order.", "Our list of phases has no other structure of this formula, so none was compared.", "r²SCAN puts the magnetic metals Cr, Fe and Co too low in energy beside many of their compounds, so one that has been made can seem unstable, most of all where that element is among its competing phases. In our tests, the formation energies of CoSb, Co₂P, Zr₂Co, HfCo₂, FeGe, FeSi and Cr₃Si lay about 0.1 to 0.2 eV per atom above measured ones, but those of Pt's alloys with Cr or Fe (CrPt₃, FePt, FePt₃ and Fe₃Pt) lay about as far below.", "The gap in r²SCAN is typically 20 to 30% too narrow, by our tests."], "structure": {"cell": {"a": 5.073, "b": 5.781, "c": 6.3, "alpha": 85.16, "beta": 68.42, "gamma": 70.17}, "sites": [["Fe", "1a", 0, 0, 0], ["Si", "1a", 0.2402, 0.3536, 0.4351], ["Si", "1a", 0.3345, 0.6206, 0.8926], ["Si", "1a", 0.6936, 0.7943, 0.2132], ["Si", "1a", 0.8551, 0.98, 0.7082], ["As", "1a", 0.1617, 0.0223, 0.3142], ["As", "1a", 0.3335, 0.2321, 0.7744], ["As", "1a", 0.6372, 0.4163, 0.1194], ["As", "1a", 0.7621, 0.6573, 0.5694]], "relaxed_in": "r²SCAN", "before_relaxation": {"source": "a calculated one from the Alexandria database", "space_group": "P1", "cell": {"a": 5.106, "b": 5.804, "c": 6.341, "alpha": 85.23, "beta": 68.49, "gamma": 70.25}, "sites": [["Fe", "1a", 0, 0, 0], ["Si", "1a", 0.2411, 0.3522, 0.4341], ["Si", "1a", 0.3307, 0.62, 0.8942], ["Si", "1a", 0.6948, 0.7945, 0.2119], ["Si", "1a", 0.8552, 0.9789, 0.7092], ["As", "1a", 0.161, 0.0182, 0.3126], ["As", "1a", 0.3316, 0.2286, 0.776], ["As", "1a", 0.6408, 0.4136, 0.1171], ["As", "1a", 0.7597, 0.6549, 0.5697]]}}, "values": {"formation_energy_eV_per_atom": -0.088, "energy_above_hull_meV_per_atom": 82, "cohesive_energy_eV_per_atom": 3.96, "band_gap_eV": 1.19, "gap_is_direct": false, "least_direct_gap_eV": 1.38, "density_g_per_cm3": 4.81, "volume_Å3_per_atom": 17.94, "magnetic_order": "none", "dimensions_of_bonding": 3, "is_polar": true, "nearest_neighbours_Å": {"Fe–Si": 2.24, "Si–As": 2.32}, "neighbours": {"Fe": "3 Si (2 at 2.24 and 1 at 2.25 Å) and 3 As (1 at 2.43, 1 at 2.46 and 1 at 2.48 Å)", "Si1": "4 As (1 at 2.32, 1 at 2.35 and 2 at 2.36 Å) [SiAs₄ tetrahedron, angles 103 to 121°]", "Si2, Si3 and Si4": "1 Fe at 2.24 to 2.25 Å and 3 As at 2.38 to 2.44 Å [SiAs₃, with angles of 87 to 108°]", "As1, As2 and As3": "3 Si at 2.32 to 2.44 Å and 1 Fe at 2.43 to 2.48 Å", "As4": "4 Si at 2.35 to 2.43 Å"}, "shortest_distances_of_other_pairs_Å": {"Si–Si": 2.99}, "lowest_mixture_of_other_formulas": [{"formula": "SiAs2", "space_group": "Pbam", "share_of_atoms": 0.667, "formation_energy_eV_per_atom": -0.113, "structure_is_from": "the Materials Project"}, {"formula": "FeSi2", "space_group": "Cmce", "share_of_atoms": 0.333, "formation_energy_eV_per_atom": -0.284, "structure_is_from": "the Materials Project"}], "energy_above_that_mixture_meV_per_atom": 82}, "notes_on_the_results": {"notes": ["Through its 3 As, Fe shares corners with 9 Si. Through its 4 As, Si1 shares corners with 3 Fe and 9 Si (Si–As–Si 89 to 125°). Through their 3 As, Si2 to Si4 each share corners with 2 Fe and 7 Si (Si–As–Si 89 to 125°).", "The formation energy is relative to ferromagnetic bcc Fe, diamond Si and black As (not its usual form).", "The relaxed crystal is itself among the listed phases, one built by analogy with a form of FeSi₄P₄.", "No moments survive from a start with parallel spins.", "The band gap is indirect, from Γ to a point near k = (0.07, 0.41, 0.51). The least direct gap lies at a point near k = (0.09, 0.02, −0.26). Here k is in the reciprocal axes of the conventional cell."]}, "run_times": {"relaxation_and_ground_state": ["The learned potential PET-OMat, first guess at the structure, which DFT may not use (9 atoms): 8 s on 4 vCPUs (AMD EPYC).", "r²SCAN single point (9 atoms, 75 k-points, spin-polarised): 29 s on 4 vCPUs (AMD EPYC).", "r²SCAN single point (9 atoms, 280 k-points): 10 s on 16 vCPUs (AMD EPYC).", "r²SCAN relaxation (9 atoms, 75 k-points, 6 steps): 8 s on 16 vCPUs (AMD EPYC).", "r²SCAN single point with band energies (9 atoms, 75 k-points, bands at 203 k-points): 16 s on 16 vCPUs (AMD EPYC).", "r²SCAN single point with band energies, 2 runs (9 atoms, 75 k-points): 11 s (bands at 15 k-points) and 18 s (bands at 81 k-points) on 4 vCPUs (AMD EPYC).", "Together these used 13 vCPU-minutes."]}}